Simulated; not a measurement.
{"formula": "CoIr3Ga4", "space_group": "I4/mmm", "property": "relaxed structure and formation energy", "method": {"name": "r²SCAN", "program": "our DFT code", "known_error": "On magnetic metals in our tests, it missed measured formation enthalpies by 0.08 eV per atom and volumes by 2% on average. Its competing phases and elements may have used any of our builds. Put on one zero, their energies agreed within 0.13 meV per atom in nine of ten, but about one magnetic run in fifty ended in another state."}, "notes": ["A learned potential took the relaxation's first steps, and DFT finished it. No distortion of lower symmetry was looked for, except any that an order of spins or orbitals brings, so the crystal may be unstable against one.", "The values with spin–orbit coupling rest on a further run, with no atom moved and the spins started along c. All the others leave it out. In our tests on six compounds, our DFT code and VASP differed by 0.01 eV per atom on average in the coupling's effect on the formation energy.", "The hull is built from a list of measured and predicted phases of these elements, in the same method. Most of those were relaxed by a learned potential and then loosely by DFT, which in a few left the potential's cell as it was.", "In our tests the cohesive energies of 22 transition metals missed by 0.4 eV per atom on average, and a compound carries its elements' errors in proportion.", "The states at the Fermi level are averaged over about 0.1 eV.", "A label such as Ir1 counts that element's sites, in the structure's order.", "The formation energy is relative to ferromagnetic fcc Co (lower in r²SCAN than its usual form), fcc Ir and α-Ga.", "Our list of phases has no other structure of this formula, so none was compared.", "r²SCAN puts the magnetic metals Cr, Fe and Co too low in energy beside many of their compounds, so one that has been made can seem unstable, most of all where that element is among its competing phases. In our tests, the formation energies of CoSb, Co₂P, Zr₂Co, HfCo₂, FeGe, FeSi and Cr₃Si lay about 0.1 to 0.2 eV per atom above measured ones, but those of Pt's alloys with Cr or Fe (CrPt₃, FePt, FePt₃ and Fe₃Pt) lay about as far below.", "r²SCAN can give a metal moments that are too large, or that the real one lacks, and can choose the wrong order."], "structure": {"cell": {"a": 4.208, "c": 12.173}, "sites": [["Co", "2a", 0, 0, 0], ["Ir", "2b", 0, 0, 0.5], ["Ir", "4e", 0, 0, 0.2478], ["Ga", "8g", 0, 0.5, 0.1214]], "relaxed_in": "r²SCAN", "before_relaxation": {"source": "a calculated one from the Alexandria database", "space_group": "I4/mmm", "cell": {"a": 4.285, "c": 12.053}, "sites": [["Co", "2a", 0, 0, 0], ["Ir", "2b", 0, 0, 0.5], ["Ir", "4e", 0, 0, 0.2478], ["Ga", "8g", 0, 0.5, 0.1209]]}}, "values": {"formation_energy_eV_per_atom": -0.389, "energy_above_hull_meV_per_atom": 35, "cohesive_energy_eV_per_atom": 5.07, "band_gap_eV": 0.0, "states_at_fermi_level_per_eV_per_atom": 0.25, "unenhanced_sommerfeld_coefficient_mJ_per_K2_per_mol_of_atoms": 0.6, "density_g_per_cm3": 14.09, "volume_Å3_per_atom": 13.47, "magnetic_order": "antiferromagnetic", "kind_of_order_is_decided_in_this_method": true, "net_moment_μB_per_formula_unit": 0.0, "formation_energy_with_spin_orbit_eV_per_atom": -0.367, "band_gap_with_spin_orbit_eV": 0.0, "states_at_fermi_level_with_spin_orbit_per_eV_per_atom": 0.26, "dimensions_of_bonding": 3, "is_polar": false, "nearest_neighbours_Å": {"Co–Ga": 2.57, "Ir–Ga": 2.57}, "neighbours": {"Co": "8 Ga at 2.57 Å and 6 Ir (4 at 2.98 and 2 at 3.02 Å)", "Ir1": "8 Ga at 2.57 Å, 4 Co at 2.98 Å and 2 Ir at 3.07 Å", "Ir2": "8 Ga (4 at 2.61 and 4 at 2.64 Å), 5 Ir (4 at 2.98 and 1 at 3.07 Å) and 1 Co at 3.02 Å", "Ga": "2 Co at 2.57 Å, 6 Ir (2 at 2.57, 2 at 2.61 and 2 at 2.64 Å) and 5 Ga (1 at 2.96 and 4 at 2.98 Å)"}, "lowest_mixture_of_other_formulas": [{"formula": "Ir3Ga5", "space_group": "P-4n2", "share_of_atoms": 0.5, "formation_energy_eV_per_atom": -0.517, "structure_is_from": "the Materials Project"}, {"formula": "IrGa", "space_group": "C2/m", "share_of_atoms": 0.375, "formation_energy_eV_per_atom": -0.441, "structure_is_by_analogy": true}, {"formula": "Co", "share_of_atoms": 0.125}], "energy_above_that_mixture_meV_per_atom": 35}, "notes_on_the_results": {"notes": ["The IrGa in the mixture lies 11 meV per atom below a measured form, which is in space group Pm-3m (COD 1523837).", "Its electrons could fill whole bands, but these overlap the next by at least 1.12 eV."]}, "run_times": {"relaxation_and_ground_state": ["The learned potential PET-OMat, first guess at the structure, which DFT may not use (8 atoms): 7 s on 4 vCPUs (Intel Xeon).", "Our DFT code, r²SCAN single point, 7 runs: from 7 s (8 atoms, 400 k-points, light settings) to 26 s (8 atoms, 800 k-points, spin-polarised) on 4 vCPUs (AMD EPYC), summing to 1.8 min.", "Our DFT code, r²SCAN single point, 3 runs (16 atoms, spin-polarised): from 13 s (200 k-points, light settings) to 24 s (400 k-points) on 16 vCPUs (AMD EPYC), summing to 61 s.", "Our DFT code, r²SCAN relaxation, 3 runs (spin-polarised): from 6 s (8 atoms, 400 k-points, 6 steps) to 48 s (16 atoms, 200 k-points, 7 steps) on 16 vCPUs (AMD EPYC), summing to 78 s.", "Our DFT code, r²SCAN single point with band energies (16 atoms, 400 k-points, bands at 186 k-points, spin-polarised): 23 s on 16 vCPUs (AMD EPYC).", "Our DFT code, r²SCAN single point with density of states (16 atoms, 90 k-points, 720-point k-mesh for the density of states, spin-polarised): 27 s on 16 vCPUs (AMD EPYC).", "Our DFT code, r²SCAN+SOC single point with density of states (16 atoms, 90 k-points, 720-point k-mesh for the density of states): 98 s on 16 vCPUs (AMD EPYC).", "Together these used 84 vCPU-minutes."]}}